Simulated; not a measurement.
{"formula": "La2Zr2O5S2", "space_group": "I4/mmm", "property": "orbital make-up of the electronic states", "method": {"name": "r²SCAN, with Löwdin's projections of the states", "program": "our DFT code", "known_error": "In our tests on 61 crystals, our DFT code and VASP agreed within 0.05 eV on a centre and 1 point on a share nine times in ten, but another choice of orbitals often changes a share by 10 to 60% of itself, and typically moves a centre by 0.1 eV, or by 0.3 for an early metal's d and 0.7 for a metal's p."}, "notes": ["Our DFT code projects the states on free atoms' orbitals, made orthogonal by Löwdin's method, and our own script averages over energy, so counts and shares are approximate.", "A shell's centre is the mean energy of the middle 80% of its filled states, over all its element's atoms, and its marks are the means around their 10% and 90% points. Its count includes its share of the bonds, so a formally empty shell has one too.", "What a shell has below the lowest energy that is counted, as in the 2s bands of N, O and F, is left out, so its count can be short.", "Energies are from the valence-band top, and states are counted down to −12 eV. A shell may have gaps between its marks, so its centre is a mean and needn't be a level. Weight in a distant band can pull a mark far out, and the centre too.", "The shares of the highest filled and the lowest empty state are means over any states that are degenerate with them. Those within 0.3 eV can differ, since a flatter band nearby can outweigh that state.", "The rest of the states lies in shells that aren't named, such as most elements' outer s, or in no orbital, as between the atoms. Most metals' empty p shells aren't projected on, so their neighbours' counts and shares take in part of that weight.", "The d shell of La is wide enough to take in part of the neighbours' states, so its weight in the filled states can be too high.", "The f shell of La is empty in the free atom, so its count is mixed in from other states, and its weight in the filled states depends much on the projection.", "r²SCAN puts the empty f levels of La too low, so their share of the lowest empty states can be too high.", "The remaining notes are on the crystal's structure and ground state.", "The gap in r²SCAN is typically 20 to 30% too narrow, by our tests."], "structure": {"cell": {"a": 4.043, "c": 24.228}, "sites": [["La", "4e", 0, 0, 0.3293], ["Zr", "4e", 0, 0, 0.0806], ["O", "2a", 0, 0, 0], ["O", "8g", 0, 0.5, 0.1031], ["S", "4e", 0, 0, 0.2044]], "relaxed_in": "r²SCAN", "starting_structure": "a calculated one from the Alexandria database"}, "values": {"filled_shells": {"La 5d": {"electrons_per_atom": 1.5, "centre_eV": -2.97, "lower_mark_eV": -8.7, "upper_mark_eV": -0.9}, "La 4f": {"electrons_per_atom": 0.2, "centre_eV": -1.74, "lower_mark_eV": -4.4, "upper_mark_eV": -0.5}, "Zr 4d": {"electrons_per_atom": 1.8, "centre_eV": -4.07, "lower_mark_eV": -4.7, "upper_mark_eV": -2.7}, "O 2p": {"electrons_per_atom": 4.9, "centre_eV": -3.24, "lower_mark_eV": -4.6, "upper_mark_eV": -1.8}, "S 3p": {"electrons_per_atom": 4.7, "centre_eV": -1.29, "lower_mark_eV": -2.8, "upper_mark_eV": -0.4}}, "shares_within_0.3_eV_of_the_valence_band_top_percent": {"S 3p": 78, "O 2p": 10, "La 4f": 3, "La 5d": 3, "Zr 4d": 1, "the rest": 5}, "shares_within_0.3_eV_of_the_conduction_band_bottom_percent": {"La 5d": 57, "La 4f": 26, "O 2p": 5, "Zr 4d": 3, "S 3p": 1, "the rest": 8}, "shares_of_the_highest_filled_state_percent": {"S 3p": 84, "O 2p": 7, "La 4f": 6, "La 5d": 1, "the rest": 3}, "shares_of_the_lowest_empty_state_percent": {"La 5d": 62, "La 4f": 23, "O 2p": 5, "Zr 4d": 2, "the rest": 9}}, "ground_state": {"method": "r²SCAN", "program": "our DFT code", "energy_above_hull_meV_per_atom": 0, "magnetic_order": "none"}, "run_times": {"this_property": ["Our DFT code, r²SCAN single point with density of states (11 atoms, 7×7×7 k-mesh, 14×14×14 k-mesh for the density of states): 15 s on 16 vCPUs (AMD EPYC)."]}}